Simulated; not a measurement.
{"formula": "BiSbSe3", "space_group": "Pnma", "property": "Mössbauer parameters", "of": {"nucleus": "121Sb"}, "method": {"name": "r²SCAN+rVV10", "program": "dft", "known_error": "In our tests its isomer shifts missed 16 measured ones by 0.5 mm/s on average, and its quadrupole couplings missed 83 measured ones of various elements, three of them Sb's, by 10% in the median."}, "notes": ["The parameters are for atoms at rest. Velocities are for the γ ray of 37.13 keV. The coupling is eQVzz, for the ground level's tabulated quadrupole moment Q of −543 mb (Stone, IAEA, INDC(NDS)-0833, 2021).", "The isomer shift is against InSb, from the density at the nucleus by a straight line that is fitted to the measured shifts of 16 sites. In our tests that line put InSb itself at +0.47 mm/s, and not at zero. How well it ranks similar crystals hasn't been tested.", "Spin–orbit coupling is left out, which can move the gradients at and beside Bi and Sb. In our tests it moved some heavy elements' by next to nothing, and Bi's in Bi₂Se₃ by over half.", "The remaining notes are on the crystal's structure and ground state.", "The ground state's band edges weren't searched for again with spin–orbit coupling, so its gap with that may be too wide. The ground state's two gaps alone don't show whether spin–orbit coupling has inverted the bands.", "Without spin–orbit coupling, the gap in r²SCAN+rVV10 of a compound of Pb, Bi or Po can be far wider than the real one, as it is in PbTe and Bi₂Te₃.", "With spin–orbit coupling a gap in r²SCAN+rVV10 is usually too narrow, unless the bands are inverted, so it needn't be nearer the real one than the gap without."], "values": {"sites": {"Sb": {"isomer_shift_mm_per_s": -6.0, "quadrupole_coupling_mm_per_s": 7.76, "Vzz_1e21_V_per_m2": -17.7, "asymmetry": 0.01, "Vzz_axis": "at 22° to its shortest bond (to Se)"}}}, "structure": {"cell": {"a": 11.902, "b": 4.065, "c": 11.578}, "sites": [["Bi", "4c", 0.0098, 0.25, 0.1671], ["Sb", "4c", 0.3517, 0.25, 0.9546], ["Se", "4c", 0.0543, 0.25, 0.6293], ["Se", "4c", 0.2105, 0.25, 0.3049], ["Se", "4c", 0.3728, 0.25, 0.5556]], "relaxed_in": "r²SCAN+rVV10", "starting_structure": "a calculated one from the Materials Project"}, "ground_state": {"method": "r²SCAN+rVV10", "program": "dft", "energy_above_hull_meV_per_atom": 5, "magnetic_order": "none"}, "notes_on_the_results": {"notes": ["By Löwdin's projections, Sb's valence shell holds 1.89 s and 2.50 p electrons, of which the p orbital along the axis of Vzz holds 0.91 electrons, and the two across it 0.79 each on average. These counts move charge from anions to cations, so they compare only between sites with like neighbours, and to about 0.03 electron. In our tests an imbalance of under 0.2 electron followed the gradient poorly. In a few test crystals an s electron was worth about −19 mm/s of shift, and a p electron +1."]}, "run_times": {"this_property": ["r²SCAN+rVV10 single point with electric field gradients (20 atoms, 84 k-points): 27 s on 16 vCPUs (AMD EPYC).", "r²SCAN+rVV10 single point (20 atoms, 84 k-points): 24 s on 16 vCPUs (AMD EPYC).", "Together these used 14 vCPU-minutes."]}}